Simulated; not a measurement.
{"formula": "Bi12AlO20", "space_group": "I23", "property": "optical response and colour of a metal", "method": {"name": "r²SCAN", "program": "dft", "known_error": "In our tests on 21 metals, its reflectance near 633 nm missed the measured one by 4 percentage points in the median, but by 19 to 28 in copper, TiN and AuAl₂, and in an earlier test by 38 in VN."}, "notes": ["The spectrum is that of independent particles, without local fields or spin–orbit coupling. The free electrons' damping isn't calculated, but taken as 0.1 eV. The transitions between bands are smeared by 0.1 eV, and their lifetimes, which would smooth peaks and dips, are left out.", "A reflectance is a flat surface's at normal incidence, and the colour is that of its mirror reflection in daylight. They and ε are means over polarisations. The film is free-standing and has that mean ε, and the sunlight is AM1.5G. The sphere is far smaller than the wavelength, and a value for a range is a mean over photon energy.", "The lowest plasmon is taken as the first energy at which ε₁ rises through zero with an ε₂ under 2, or under 5 if that zero is sharp. The strongest peak of energy loss can lie far higher."], "caution": "The crystal's structure or ground state is in some doubt; see the notes after the results.", "structure": {"cell": {"a": 10.104}, "sites": [["Bi", "24f", 0.0106, 0.1747, 0.3156], ["Al", "2a", 0, 0, 0], ["O", "8c", 0.1914, 0.1914, 0.1914], ["O", "8c", 0.398, 0.398, 0.398], ["O", "24f", 0.0161, 0.3664, 0.7518]], "relaxed_in": "r²SCAN", "starting_structure": "a calculated one from the Materials Project"}, "values": {"unscreened_plasma_energy_of_free_electrons_eV": 1.03, "lowest_plasmon_eV": 0.57, "interband_onset_eV": null, "width_of_clear_window_above_plasmon_eV": 0.0, "reflectance_percent": {"450 nm": 20, "550 nm": 18, "633 nm": 16, "650 nm": 16}, "permittivity_at_633_nm": {"ε1": 5.5, "ε2": 0.42}, "interband_ε2": {"0.5 eV": 1.5, "0.75 eV": 0.72, "1 eV": 0.19, "1.25 eV": 0.74, "1.5 eV": 0.94, "2 eV": 0.33, "3 eV": 0.15, "5 eV": 7.6}, "colour_CIELAB": {"L*": 49, "a*": -1, "b*": -5, "C*": 5}, "sunlight_absorbed_by_an_opaque_piece_percent": 83, "daylight_through_a_10_nm_film_percent": 91, "absorption_of_a_small_sphere_in_water_um2_per_um3": {"400 to 700 nm": 0.63, "700 to 1350 nm": 1.4}, "mean_interband_ε2_from_800_to_2500_nm": 0.71}, "ground_state": {"method": "r²SCAN", "program": "dft", "energy_above_hull_meV_per_atom": 31, "magnetic_order": "none"}, "notes_on_the_results": {"notes": ["With the transitions between bands, the lowest plasmon lies at 0.57 eV, where the mean ε₁ rises through zero and ε₂, with the free electrons' part, is 1.8.", "Up to 8 eV, the mean ε₂ of the transitions between bands has local peaks of 0.93 at 1.5 eV and 9.2 at 5.7 eV. It is already over 1 at 0.3 eV, the lowest energy that is looked at, so no onset is given. But it falls under 1 higher up. Counting only energies below 5 eV, it stays there longest from 0.64 eV, and that stretch ends at 3.34 eV. It is over 1 at the plasmon, so no clear window, in which it would stay under 1, opens there.", "Between 0.5 and 5 eV, a small sphere of it in water absorbs with its most prominent peak at 1.56 eV, where its cross-section for each volume is 2.1 μm² per μm³ and ε is 5.3 + 0.97i. By 5 eV that cross-section has risen further, to 24. The sphere's plasmon needs ε₁ near −3.5 and a small ε₂.", "The remaining notes are on the crystal's structure and ground state.", "The ground state's Fermi level lies about 0.1 eV below a gap of about 2.8 eV, with 1 hole between them for every 33 atoms. A functional without exact exchange, or a high symmetry, can spread out a carrier that the real crystal traps."]}, "run_times": {"this_property": ["r²SCAN single point with independent-particle optics (33 atoms, 5×5×5 k-mesh, 307 bands, k·p interpolation between the k-points): 68 s on 16 vCPUs (AMD EPYC)."]}}